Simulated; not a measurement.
{"formula": "CdFe2I2Br6", "space_group": "P-3", "property": "electric field gradients and quadrupole couplings", "method": {"name": "r²SCAN+U+rVV10 (U = 2.5 eV on Fe)", "program": "dft", "known_error": "In our tests on 74 crystals, none a known magnet or with a U, 83 quadrupole couplings lay typically 10% from the measured ones, but small ones can be far off, and in four salts with nearly degenerate d orbitals Fe's Mössbauer splittings were mostly 1.6 to 3 times too large."}, "notes": ["The gradients are for atoms at rest. Vzz is the tensor's principal value of largest size. A coupling is the size of eQVzz/h, for the isotope's tabulated quadrupole moment Q (Stone, IAEA, INDC(NDS)-0833, 2021).", "Spin–orbit coupling is left out, which can move the gradients at and beside I. In our tests it moved some heavy elements' by next to nothing, and Bi's in Bi₂Se₃ by over half.", "The gradients are those of the magnetic state, whose order, uneven filling of the orbitals or slight distortion can give a site a gradient or an asymmetry that the structure's symmetry forbids. Where it makes a site's atoms differ, the largest is given. An NQR line leaves out the hyperfine field of that order, which would split it.", "The remaining notes are on the crystal's structure and ground state.", "In our tests on five chlorides and bromides, the gap in r²SCAN with a U was up to 1.5 eV too narrow.", "r²SCAN+U+rVV10 can choose the wrong magnetic order, or give one to a crystal that really has none."], "values": {"sites": {"Cd": {"Vzz_1e21_V_per_m2": -0.177, "asymmetry": 0.0}, "Fe": {"Vzz_1e21_V_per_m2": -4.44, "asymmetry": 0.0}, "I": {"Vzz_1e21_V_per_m2": 22.5, "asymmetry": 0.0, "isotope": "127I", "quadrupole_coupling_size_MHz": 375, "highest_NQR_line_MHz": 112}, "Br": {"Vzz_1e21_V_per_m2": 23.1, "asymmetry": 0.74, "Vzz_axis": "at 19° to its shortest bond (to Fe)", "isotope": "79Br", "quadrupole_coupling_size_MHz": 173, "highest_NQR_line_MHz": 93.8}}}, "structure": {"cell": {"a": 6.735, "c": 9.867}, "sites": [["Cd", "1a", 0, 0, 0], ["Fe", "2d", "1/3", "2/3", 0.2372], ["I", "2d", "1/3", "2/3", 0.4885], ["Br", "6g", -0.0093, 0.3311, 0.1636]], "relaxed_in": "r²SCAN+U+rVV10 (U = 2.5 eV on Fe)", "starting_structure": "a calculated one from the Alexandria database"}, "ground_state": {"method": "r²SCAN+U+rVV10", "program": "dft", "energy_above_hull_meV_per_atom": 150, "magnetic_order": "antiferromagnetic"}, "notes_on_the_results": {"notes": ["By Löwdin's projections, Br's p orbital along the axis of Vzz holds 1.73 electrons, and the two across it 1.90 each on average. These counts move charge from anions to cations, so they compare only between sites with like neighbours, and to about 0.03 electron. In our tests an imbalance of under 0.2 electron followed the gradient poorly."]}, "run_times": {"this_property": ["r²SCAN+U+rVV10 single point with electric field gradients (11 atoms, 150 k-points, spin-polarised): 23 s on 16 vCPUs (AMD EPYC).", "r²SCAN+U+rVV10 single point (11 atoms, 150 k-points, spin-polarised): 64 s on 16 vCPUs (Intel Xeon).", "Together these used 23 vCPU-minutes."]}}